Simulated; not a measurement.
{"formula": "LaPdIn2", "space_group": "Cmcm", "property": "electric field gradients and quadrupole couplings", "method": {"name": "r²SCAN", "program": "dft", "known_error": "In our tests on 74 crystals, 83 quadrupole couplings of various elements lay typically 10% from the measured ones, and within 25% four times in five, though small ones can be far off."}, "notes": ["The gradients are for atoms at rest. Vzz is the tensor's principal value of largest size. A coupling is the size of eQVzz/h, for the isotope's tabulated quadrupole moment Q (Stone, IAEA, INDC(NDS)-0833, 2021).", "Spin–orbit coupling is left out, which can move the gradients at and beside In. In our tests it moved some heavy elements' by next to nothing, and Bi's in Bi₂Se₃ by over half."], "caution": "Some of these results are doubtful; see the notes after them.", "structure": {"cell": {"a": 4.669, "b": 10.879, "c": 7.518}, "sites": [["La", "4c", 0, 0.0753, 0.25], ["Pd", "4c", 0, 0.7934, 0.25], ["In", "8f", 0, 0.3596, 0.0515]], "relaxed_in": "r²SCAN", "starting_structure": "a measured one from the Crystallography Open Database"}, "values": {"sites": {"La": {"Vzz_1e21_V_per_m2": 8.54, "asymmetry": 0.18, "isotope": "139La", "quadrupole_coupling_size_MHz": 42.6, "highest_NQR_line_MHz": 9.09}, "Pd": {"Vzz_1e21_V_per_m2": null}, "In": {"Vzz_1e21_V_per_m2": 8.01, "asymmetry": 0.18, "Vzz_axis": "along b", "isotope": "115In", "quadrupole_coupling_size_MHz": 149, "highest_NQR_line_MHz": 24.9}}}, "ground_state": {"method": "r²SCAN", "program": "dft", "energy_above_hull_meV_per_atom": 4, "magnetic_order": "none"}, "notes_on_the_results": {"notes": ["In 10²¹ V/m², Vzz comes out as −4.28 (asymmetry 0.47) at Pd. That isn't given as a value, since it's what is left of large parts that cancel, on which our codes have disagreed.", "By Löwdin's projections, In's p orbital along the axis of Vzz holds 0.67 electrons, and the two across it 0.77 each on average. These counts move charge from anions to cations, so they compare only between sites with like neighbours, and to about 0.03 electron. So small an imbalance says little about the gradient.", "At La, a coarser mesh of k-points may change the gradient by up to a quarter, or by 0.04 × 10²¹ V/m² where it is small.", "The remaining notes are on the crystal's structure and ground state.", "Learned potentials relaxed some other structures of this formula and put them higher, and DFT didn't calculate them, so one may still be lower."]}, "run_times": {"this_property": ["r²SCAN single point with electric field gradients, 2 runs (8 atoms): 17 s (960 k-points) and 22 s (2,160 k-points) on 16 vCPUs.", "r²SCAN single point (8 atoms, 540 k-points): 18 s on 4 vCPUs (AMD EPYC).", "Together these used 12 vCPU-minutes."]}}